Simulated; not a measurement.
{"material": "amorphous Al₇₃Si₁₆Ti₁₁ oxide", "nominal_atomic_percent": {"Al": 27.7, "O": 62.05, "Si": 6.07, "Ti": 4.17}, "how_its_cells_were_made": "The learned potential PET-MAD-S 1.6 cooled 6 melts of about 101 atoms (starting temperature 3000 to 3300 K) at 65 to 73 K/ps, with its pressure corrected to DFT's, to 45% of their starting temperature, and then to 300 K in a few ps. VASP, in r²SCAN+rVV10 without spin, then relaxed each glass's atoms and volume at 0 K. Springs kept the hot anions from pairing. So fast a quench leaves more disorder than a real glass has, and the composition may really crystallise or unmix.", "cells": 6, "density": {"method": "The volume that VASP's r²SCAN+rVV10 gave after the learned potential's quench.", "known_error": "It was 4% from the measured density (root mean square) in 45 oxide glasses and dense films.", "g_per_cm3": 3.06}, "thermal_conductivity": {"method": "Calculated by the harmonic theory of Allen and Feldman, in r²SCAN+rVV10 without spin, by our plane-wave PAW DFT code. That relaxed each cell's atoms again at its volume, to 0.003 eV/Å, and found its force constants by perturbation theory, at 500 eV and Γ. They were interpolated to 4×4×4 wavevectors, with the long-ranged forces of the Born charges. A mode's diffusivity sums its couplings to the others by the heat flux, and we gave that sum's delta function a Gaussian's standard deviation of 1.4 to 1.5 meV, which is four spacings of the lower half of the modes. The modes have Bose–Einstein statistics, and the structure is frozen at every temperature. Anharmonicity, the long free paths of sound waves, any electrons' heat and a film's interfaces are left out.", "known_error": "It usually reads low, and it failed its check on films. For about 55 bulk oxide glasses at room temperature, it gave a median 0.8 of the measured value, and 0.65 to 1.1 for eight in ten. About a quarter of those were measured as diffusivities, which we multiplied by our own heat capacities. For 19 oxide and nitride films the median was 0.8 too, but that range was 0.5 to 1.6, and it predicted the changes between one laboratory's films no better than assuming none. In–Zn and In–Ga–Zn oxides read 0.45 to 0.75, and no oxide of Hf or Zr could be checked. Other temperatures are nearly unchecked, and the cold values can be much lower still, as Si₃N₄'s was at 100 K.", "numerical_tests": "In tests on three to fourteen oxide cells each, other k-points, a higher cutoff or HSE06 moved the value at 300 K by under 2%. Twice the atoms moved Al₂O₃'s by 2%, and SiO₂'s by −1 ± 8%. VASP's force constants, with our own sum, agreed within 3% in two cells.", "cautions": ["Some of these results are doubtful; see the notes after them."], "at_300_k_w_per_m_k": 1.27, "its_standard_error_over_the_cells": 0.02, "by_cell_at_300_k_w_per_m_k": {"1": 1.29, "2": 1.18, "3": 1.32, "4": 1.26, "5": 1.28, "6": 1.26}, "thermal_diffusivity_at_300_k_mm2_per_s": 0.544, "by_temperature_w_per_m_k": {"100 K": 0.511, "150 K": 0.787, "200 K": 0.996, "250 K": 1.15, "300 K": 1.27, "400 K": 1.41, "500 K": 1.5, "600 K": 1.56}, "notes_on_the_results": {"cautions": ["In cell 4, some interpolated modes away from Γ are imaginary, and are left out.", "In cell 4, halving or doubling the Gaussian changes the value at 100 K by 22%."]}}, "minimum_thermal_conductivity": {"method": "Cahill and Pohl's formula, for comparison, with the speeds of sound from Voigt's averages of VASP's r²SCAN+rVV10 elastic constants. For those a learned potential proposed how the ions follow a strain.", "known_error": "For about 75 oxides and nitrides, the value at 300 K was a median 1.0 times the measured one, and 0.7 to 1.6 for eight in ten. Such cells' Young's moduli average about a fifth under the measured ones, so the speeds are probably a tenth low.", "longitudinal_and_transverse_speeds_km_per_s": [7.21, 3.96], "at_300_k_w_per_m_k": 1.3, "at_high_temperature_w_per_m_k": 1.7}, "thermodynamics": {"method": "Our harmonic sums over the same r²SCAN+rVV10 modes of our DFT code, at constant volume.", "known_error": "They weren't checked against measurements. They leave out anharmonicity, expansion, the glass transition and the configurational entropy.", "heat_capacity_j_per_g_k": {"100 K": 0.233, "150 K": 0.4, "200 K": 0.544, "250 K": 0.664, "300 K": 0.759, "400 K": 0.893, "500 K": 0.977, "600 K": 1.03}, "vibrational_entropy_at_300_k_j_per_k_and_mole_of_atoms": 13.8, "zero_point_energy_mev_per_atom": 91.7}, "vibrations": {"method": "Our sums over the same harmonic r²SCAN+rVV10 modes and Allen–Feldman diffusivities of our DFT code, with the cells pooled. A participation ratio is 1 where all atoms share a mode's energy equally.", "known_error": "They weren't checked against measurements. In four cells of various glasses, VASP's wavenumbers agreed within about 5 cm⁻¹ (root mean square). So small a cell describes the lowest band poorly, and overstates a localised mode's participation ratio.", "columns": ["per cent of the modes", "their mean diffusivity in mm²/s", "per cent of the conductivity at 300 K", "their mean participation ratio at Γ", "per cent of the infrared intensity at Γ, by the Born charges of every cell"], "by_wavenumber_per_cm": {"0 to 100": [3.1, 1.182, 10.3, 0.33, 0.4], "100 to 200": [11.6, 0.7, 22.1, 0.46, 1.9], "200 to 300": [14.5, 0.609, 22.5, 0.49, 4.4], "300 to 400": [14.3, 0.549, 17.9, 0.48, 9.5], "400 to 500": [11.9, 0.477, 11.2, 0.46, 10.8], "500 to 600": [10.7, 0.399, 7.1, 0.41, 13.8], "600 to 700": [10.0, 0.319, 4.3, 0.35, 15.2], "700 to 800": [8.2, 0.27, 2.4, 0.27, 15.9], "800 to 900": [6.6, 0.243, 1.4, 0.21, 12.6], "900 to 1000": [4.9, 0.188, 0.6, 0.13, 6.8], "1000 to 1100": [2.9, 0.178, 0.3, 0.08, 5.5], "1100 to 1200": [1.2, 0.158, 0.1, 0.04, 3.1], "1200 to 1300": [0.2, 0.037, 0.0, 0.02, 0.2]}}, "dielectric_response": {"method": "Perturbation theory in r²SCAN+rVV10 by our DFT code, on a shifted 2×2×2 mesh, with the ions' part from the harmonic modes at Γ. One soft mode can dominate that part in a cell, so these are medians over every cell.", "known_error": "These weren't themselves checked against measurements. In 356 oxide cells both constants were a median 2% above those of a method in VASP, whose static constant erred by about 25% against measured oxides. That one was 1.6 to 1.8 times too high for five of nine films with much La or Zr, and only 0.4 to 0.6 of the four highest measured constants, those of Nb₂O₅, SrTa₂O₆, LaLuO₃ and a bismuth borate.", "electronic_dielectric_constant": 2.91, "static_dielectric_constant": 9.14, "mean_born_charges_e": {"Al": 2.85, "O": -1.86, "Si": 3.25, "Ti": 4.04}}, "run_times": ["r²SCAN+rVV10 relaxation, perturbation theory with a field and Allen–Feldman sums in our DFT code, 6 runs (100 to 103 atoms): 338 to 479 s each on 16 vCPUs (AMD EPYC, Intel Xeon)."]}